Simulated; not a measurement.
{"formula": "Y4Sb2PSe", "space_group": "P2/m", "property": "orbital make-up of the electronic states", "method": {"name": "r²SCAN+rVV10, with Löwdin's projections of the states", "program": "our DFT code", "known_error": "In our tests on 61 crystals, our DFT code and VASP agreed within 0.05 eV on a centre and 1 point on a share nine times in ten, but another choice of orbitals often changes a share by 10 to 60% of itself, and typically moves a centre by 0.1 eV, or by 0.3 for an early metal's d and 0.7 for a metal's p."}, "notes": ["Our DFT code projects the states on free atoms' orbitals, made orthogonal by Löwdin's method, and our own script averages over energy, so counts and shares are approximate.", "A shell's centre is the mean energy of the middle 80% of its filled states, over all its element's atoms, and its marks are the means around their 10% and 90% points. Its count includes its share of the bonds, so a formally empty shell has one too.", "Energies are from the Fermi level, and states are counted down to −17 eV. A shell may have gaps between its marks, so its centre is a mean and needn't be a level. Weight in a distant band can pull a mark far out, and the centre too.", "Densities of states are of both spins, and are converged to about 5%, except beside narrow peaks and in dips. Those at the Fermi level are averaged over about 0.1 eV, so beside a steep edge they take in its tail.", "The rest of the states lies in shells that aren't named, such as most elements' outer s, or in no orbital, as between the atoms. Most metals' empty p shells aren't projected on, so their neighbours' counts and shares take in part of that weight.", "The d shell of Y is wide enough to take in part of the neighbours' states, so its weight in the filled states and at the Fermi level can be too high.", "These states are calculated without spin–orbit coupling, which would split Sb 5p and Se 4p."], "values": {"filled_shells": {"Y 4d": {"electrons_per_atom": 2.0, "centre_eV": null, "lower_mark_eV": null, "upper_mark_eV": -0.9}, "Sb 5s": {"electrons_per_atom": 1.5, "centre_eV": -9.61, "lower_mark_eV": -10.1, "upper_mark_eV": -8.7}, "Sb 5p": {"electrons_per_atom": 3.9, "centre_eV": -2.69, "lower_mark_eV": -4.2, "upper_mark_eV": -1.5}, "P 3p": {"electrons_per_atom": 4.0, "centre_eV": -3.23, "lower_mark_eV": -4.3, "upper_mark_eV": -2.1}, "Se 4p": {"electrons_per_atom": 4.7, "centre_eV": -4.85, "lower_mark_eV": -5.5, "upper_mark_eV": -3.3}}, "states_at_the_fermi_level_per_eV_per_atom": 0.23, "mean_states_per_eV_per_atom_in_ranges_from_the_fermi_level": {"−1.5 to 0 eV": 0.17, "−0.3 to 0 eV": 0.2, "0 to 0.3 eV": 0.32, "0 to 1.5 eV": 0.45}, "shares_at_the_fermi_level_percent": {"Y 4d": 79, "Sb 5p": 9, "P 3p": 3, "Se 4p": 2, "the rest": 6}, "states_at_the_fermi_level_per_eV_per_atom_of_its_element": {"Y 4d": 0.37, "Sb 5s": 0.002, "Sb 5p": 0.089, "P 3p": 0.058, "Se 4p": 0.047}}, "structure": {"cell": {"a": 7.274, "b": 4.195, "c": 7.289, "beta": 109.33}, "sites": [["Y", "2m", 0.2362, 0, 0.7311], ["Y", "2n", 0.2456, 0.5, 0.2637], ["Sb", "1a", 0, 0, 0], ["Sb", "1e", 0.5, 0.5, 0], ["P", "1f", 0, 0.5, 0.5], ["Se", "1g", 0.5, 0, 0.5]], "relaxed_in": "r²SCAN+rVV10", "starting_structure": "a calculated one from the Alexandria database"}, "ground_state": {"method": "r²SCAN+rVV10", "program": "our DFT code", "energy_above_hull_meV_per_atom": 43, "magnetic_order": "none"}, "notes_on_the_results": {"notes": ["Part of Y 4d lies far down, among the s bands, which pull its lower mark down to −8.6 eV, and can pull its centre too, which comes out at −3.36 eV, so neither is given as a value.", "Within 1.5 eV of the Fermi level the density of states, per eV and atom and averaged over about 0.1 eV, is highest (0.66) at the upper end of that range. Within 1.5 eV of the Fermi level it is lowest (0.091) at −0.75 eV."]}, "run_times": {"this_property": ["Our DFT code, r²SCAN+rVV10 single point with density of states (8 atoms, 225 k-points, 1,600-point k-mesh for the density of states): 31 s on 16 vCPUs (AMD EPYC)."]}}